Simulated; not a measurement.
{"formula": "Ti2NbRu3", "space_group": "P4/mmm", "property": "plasma frequency and Fermi velocity", "method": {"name": "r²SCAN", "program": "The DFT code and BoltzTraP2 26.3.1", "known_error": "In our tests on 28 metals, its plasma frequencies missed the measured ones by 13% in the median and were mostly too high, most of all in the magnets Fe and FeSn, at 1.7 and 2.6 times the measured."}, "notes": ["BoltzTraP2 interpolated the bands from 528 irreducible k-points. The sums over the Fermi surface are at 300 K, without spin–orbit coupling. The plasma frequency is Drude's, unscreened. All electrons are taken to have one mean free path λ, which isn't calculated. Correlations that make electrons heavier are left out."], "structure": {"cell": {"a": 3.083, "c": 9.369}, "sites": [["Ti", "2g", 0, 0, 0.3371], ["Nb", "1a", 0, 0, 0], ["Ru", "1d", 0.5, 0.5, 0.5], ["Ru", "2h", 0.5, 0.5, 0.1766]], "relaxed_in": "r²SCAN", "starting_structure": "a calculated one from the Alexandria database"}, "values": {"plasma_frequency_eV": 3.95, "rms_fermi_velocity_1e5_m_per_s": 4.34, "resistivity_times_mean_free_path_1e-16_ohm_m2": 15.6, "lowest_plasma_frequency_eV": 2.67, "highest_plasma_frequency_eV": 4.45, "resistivity_times_mean_free_path_along_best_axis_1e-16_ohm_m2": 12.7, "resistivity_times_mean_free_path_along_worst_axis_1e-16_ohm_m2": 29.4}, "ground_state": {"method": "r²SCAN", "program": "dft", "energy_above_hull_meV_per_atom": 16, "magnetic_order": "none"}, "notes_on_the_results": {"notes": ["The plasma frequency is 4.45 eV in the ab plane and 2.67 along c, with a root mean square of 3.95. On their own k-mesh, these sums have 0.47 states per eV and atom at the Fermi level.", "The resistivity times λ is 12.7 × 10⁻¹⁶ Ω m² in the ab plane and 29.4 along c, with a harmonic mean of 15.6."]}, "run_times": {"this_property": ["r²SCAN single point with band energies, 4 runs (6 atoms, 486 k-points): from 13 s (bands at 98 k-points) to 20 s (bands at 320 k-points) on 4 vCPUs (AMD EPYC), summing to 68 s.", "r²SCAN single point with band energies (6 atoms, 486 k-points, bands at 528 k-points): 8 s on 16 vCPUs (AMD EPYC).", "BoltzTraP2, band interpolation and Boltzmann transport, 3 runs (6 atoms): from 5 s (6 bands, 98 irreducible k-points) to 8 s (8 bands, 528 irreducible k-points) on 4 vCPUs (AMD EPYC), summing to 18 s.", "Together these used 7.9 vCPU-minutes."]}}